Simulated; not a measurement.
{"formula": "CrFe3Ni6", "space_group": "P2_1/m", "property": "band gap", "method": {"name": "HSE06, without phonons or spin–orbit coupling", "program": "dft", "known_error": "In our tests HSE06 closed several narrow gaps, of up to 0.3 eV, and an optical one of 0.75 eV. A zero can also be false where the real crystal has a lower symmetry."}, "notes": ["The remaining notes are on the crystal's structure and ground state.", "r²SCAN puts the magnetic metals Cr, Fe and Co too low in energy beside many of their compounds, so one that has been made can seem unstable, most of all where that element is among its competing phases.", "r²SCAN can give a metal moments that are too large, or that the real one lacks, and can choose the wrong order."], "caution": "The crystal's structure or ground state is in some doubt; see the notes after the results.", "values": {"band_gap_eV": 0.0}, "structure": {"cell": {"a": 7.942, "b": 3.566, "c": 7.888, "beta": 89.68}, "sites": [["Cr", "2e", 0.1076, 0.25, 0.0532], ["Fe", "2e", 0.2957, 0.25, 0.6514], ["Fe", "2e", 0.4961, 0.25, 0.2499], ["Fe", "2e", 0.9006, 0.25, 0.4453], ["Ni", "2e", 0.203, 0.25, 0.3527], ["Ni", "2e", 0.4028, 0.25, 0.9502], ["Ni", "2e", 0.5995, 0.25, 0.5504], ["Ni", "2e", 0.697, 0.25, 0.8469], ["Ni", "2e", 0.7977, 0.25, 0.1472], ["Ni", "2e", 0.995, 0.25, 0.7493]], "relaxed_in": "r²SCAN", "starting_structure": "a calculated one from the Alexandria database"}, "ground_state": {"method": "r²SCAN", "program": "dft", "energy_above_hull_meV_per_atom": 74, "band_gap_eV": 0.0, "magnetic_order": "ferromagnetic", "kind_of_order_is_decided_in_this_method": false}, "notes_on_the_results": {"notes": ["Neither spin has a gap at the Fermi level in HSE06.", "The remaining notes are on the crystal's structure and ground state.", "The magnetic order is undecided, since the lowest states are too close to rank with confidence."]}, "run_times": {"this_property": ["HSE06 single point with band energies (20 atoms, 72 k-points, bands at 11 k-points, spin-polarised): 4.7 min on 32 vCPUs (Intel Xeon).", "HSE06 single point (20 atoms, 72 k-points, spin-polarised): 5.0 min on 16 vCPUs (Intel Xeon).", "Together these used 3.8 vCPU-hours."]}}